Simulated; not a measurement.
{"formula": "Zr2RhPd", "space_group": "Amm2", "property": "plasma frequency and Fermi velocity", "method": {"name": "r²SCAN", "program": "The DFT code and BoltzTraP2 26.3.1", "known_error": "In our tests on 28 metals, its plasma frequencies missed the measured ones by 13% in the median and were mostly too high, most of all in the magnets Fe and FeSn, at 1.7 and 2.6 times the measured."}, "notes": ["BoltzTraP2 interpolated the bands from 478 irreducible k-points. The sums over the Fermi surface are at 300 K, without spin–orbit coupling. The plasma frequency is Drude's, unscreened. All electrons are taken to have one mean free path λ, which isn't calculated. Correlations that make electrons heavier are left out."], "structure": {"cell": {"a": 4.34, "b": 3.33, "c": 10.258}, "sites": [["Zr", "2a", 0, 0, 0], ["Zr", "2b", 0.5, 0, 0.2833], ["Rh", "2a", 0, 0, 0.7376], ["Pd", "2b", 0.5, 0, 0.5542]], "relaxed_in": "r²SCAN", "starting_structure": "a calculated one from the Open Quantum Materials Database"}, "values": {"plasma_frequency_eV": 4.12, "rms_fermi_velocity_1e5_m_per_s": 3.95, "resistivity_times_mean_free_path_1e-16_ohm_m2": 12.2, "lowest_plasma_frequency_eV": 3.63, "highest_plasma_frequency_eV": 4.41, "resistivity_times_mean_free_path_along_best_axis_1e-16_ohm_m2": 11.1, "resistivity_times_mean_free_path_along_worst_axis_1e-16_ohm_m2": 14.9}, "ground_state": {"method": "r²SCAN", "program": "dft", "energy_above_hull_meV_per_atom": 0, "magnetic_order": "none"}, "notes_on_the_results": {"notes": ["The plasma frequency is 4.41 eV along b, 4.27 along a and 3.63 along c, with a root mean square of 4.12. On their own k-mesh, these sums have 0.77 states per eV and atom at the Fermi level.", "The resistivity times λ is 11.1 × 10⁻¹⁶ Ω m² along b, 11.3 along a and 14.9 along c, with a harmonic mean of 12.2."]}, "run_times": {"this_property": ["r²SCAN single point with band energies, 3 runs (4 atoms, 576 k-points): from 13 s (bands at 192 k-points) to 19 s (bands at 478 k-points) on 4 vCPUs (AMD EPYC), summing to 49 s.", "BoltzTraP2, band interpolation and Boltzmann transport, 2 runs (4 atoms): 4 s (3 bands, 192 irreducible k-points) and 5 s (4 bands, 478 irreducible k-points) on 4 vCPUs (AMD EPYC).", "Together these used 3.9 vCPU-minutes."]}}